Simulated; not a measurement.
{"formula": "K3Cr(OH)6", "space_group": "R-3c", "property": "Bader charges", "method": {"name": "r²SCAN+U (U = 1 eV on Cr), with Bader's analysis of the density", "program": "our DFT code", "known_error": "In our tests on over 100 crystals, our DFT code's and VASP's mean charges of an element differed by 0.01 e in the median, and by about 0.3 e at most, in perchlorates, where our DFT code's match a calculation with all the electrons."}, "notes": ["A Bader charge is not an oxidation state: in a salt it's usually smaller, and in an alloy it also counts how the atoms share the space.", "Our own script averages the atoms' charges, and gives any maximum of the density on a bond between two like atoms of a non-metal or metalloid to those atoms.", "The remaining notes are on the crystal's structure and ground state.", "In our tests on oxides, the gap in r²SCAN with a U missed measured ones by 0.5 eV on average, and was about as often too wide as too narrow.", "r²SCAN+U can choose the wrong magnetic order, or give one to a crystal that really has none."], "values": {"mean_charges_e": {"K": 0.86, "Cr": 1.89, "O": -1.25, "H": 0.51}, "mean_basin_volumes_Å3": {"K": 19.0, "Cr": 7.9, "O": 16.2, "H": 3.2}}, "structure": {"cell": {"a": 10.644, "c": 11.082}, "sites": [["K", "18e", 0.3777, 0, 0.25], ["Cr", "6b", 0, 0, 0], ["O", "36f", 0.0127, 0.1595, 0.3934], ["H", "36f", 0.0605, 0.1547, 0.3214]], "relaxed_in": "r²SCAN+U (U = 1 eV on Cr)", "starting_structure": "a calculated one from the Materials Project"}, "ground_state": {"method": "r²SCAN+U", "program": "our DFT code", "energy_above_hull_meV_per_atom": 0, "magnetic_order": "antiferromagnetic"}, "run_times": {"this_property": ["Our DFT code, r²SCAN+U single point with Bader charges (32 atoms, 128 k-points, spin-polarised): 40 s on 16 vCPUs (AMD EPYC)."]}}